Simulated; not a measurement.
{"formula": "CdCON2H4Cl2", "space_group": "P-1", "property": "dielectric response", "method": {"name": "r²SCAN perturbation theory for the field, and r²SCAN+rVV10 finite displacements for the vibrations, at 0 K", "program": "dft"}, "notes": ["Harmonic stretches of bonds to H lie several per cent above the real ones.", "Any group that turns in the real crystal, and would add to the static permittivity, is held here in one orientation.", "The indices and the reflectance, at normal incidence, hold well below the gap and above the vibrations, and the polarisability is by Clausius and Mossotti's relation. A single permittivity is a mean over directions, and the single index and the reflectance follow from the mean electronic permittivity. The principal indices are listed lowest first, and the birefringence is their spread.", "Tensors have x along a and y in the plane of a and b, and a Born tensor is that of the atom at its site's listed position, with a row for each direction of the field. An element's sites are numbered in the structure's order.", "The listed frequencies are harmonic, at Γ and transverse, with each degenerate set given once. Stability away from Γ wasn't calculated.", "The remaining notes are on the crystal's structure and ground state.", "The gap in r²SCAN+rVV10 is typically 20 to 30% too narrow, by our tests."], "structure": {"cell": {"a": 3.739, "b": 8.072, "c": 9.648, "alpha": 76.63, "beta": 85.81, "gamma": 83.45}, "sites": [["Cd", "2i", 0.2633, 0.3823, 0.1828], ["C", "2i", 0.3221, 0.9713, 0.3135], ["O", "2i", 0.2145, 0.1228, 0.3245], ["N", "2i", 0.2288, 0.8386, 0.4151], ["N", "2i", 0.4802, 0.0613, 0.8011], ["H", "2i", 0.0828, 0.8579, 0.5041], ["H", "2i", 0.3343, 0.7182, 0.4134], ["H", "2i", 0.3727, 0.182, 0.801], ["H", "2i", 0.3698, 0.964, 0.8697], ["Cl", "2i", 0.19, 0.695, 0.9894], ["Cl", "2i", 0.2933, 0.5015, 0.6816]], "relaxed_in": "r²SCAN+rVV10", "starting_structure": "a measured one from the Crystallography Open Database"}, "values": {"static_permittivity": 5.83, "electronic_permittivity": 2.86, "ionic_permittivity": 2.97, "refractive_index": 1.69, "principal_refractive_indices": [1.632, 1.707, 1.733], "birefringence": 0.101, "reflectance_below_the_gap": 0.066, "electronic_polarisability_Å3_per_formula_unit": 12.8, "static_permittivity_tensor": [[6.76, 0.47, 0.65], [0.47, 4.91, -0.2], [0.65, -0.2, 5.83]], "electronic_permittivity_tensor": [[2.82, -0.02, -0.16], [-0.02, 2.91, -0.05], [-0.16, -0.05, 2.85]], "born_charges_e": [{"site": "Cd", "mean": 2.3, "tensor": [[2.62, 0.03, -0.03], [0.04, 2.15, -0.21], [-0.02, -0.18, 2.14]]}, {"site": "C", "mean": 1.92, "tensor": [[0.93, -0.26, -0.85], [-0.39, 2.79, 0], [-0.85, -0.33, 2.02]]}, {"site": "O", "mean": -1.53, "tensor": [[-0.81, 0.27, 0.23], [0.36, -2.62, 0.12], [0.24, 0.24, -1.16]]}, {"site": "N1", "mean": -1.15, "tensor": [[-0.82, -0.14, 0.29], [-0.2, -1.22, 0.41], [0.37, 0.51, -1.42]]}, {"site": "N2", "mean": -1.06, "tensor": [[-0.84, 0.15, 0.41], [0.08, -0.94, -0.32], [0.3, -0.26, -1.4]]}, {"site": "H1", "mean": 0.53, "tensor": [[0.51, -0.09, -0.22], [-0.04, 0.22, 0.13], [-0.27, 0.18, 0.85]]}, {"site": "H2", "mean": 0.45, "tensor": [[0.37, -0.08, 0.05], [-0.09, 0.61, 0.11], [0.02, 0.04, 0.37]]}, {"site": "H3", "mean": 0.41, "tensor": [[0.33, -0.04, 0.08], [0.01, 0.6, 0.07], [0.11, 0.08, 0.29]]}, {"site": "H4", "mean": 0.43, "tensor": [[0.36, 0.17, -0.07], [0.17, 0.47, -0.21], [0.02, -0.2, 0.46]]}, {"site": "Cl1", "mean": -1.16, "tensor": [[-1.29, -0.06, 0.09], [-0.02, -1.04, 0.11], [0.04, 0.17, -1.15]]}, {"site": "Cl2", "mean": -1.13, "tensor": [[-1.36, 0.06, 0.03], [0.07, -1.03, -0.2], [0.04, -0.25, -1.0]]}], "infrared_active_frequencies_cm-1": [55, 82, 103, 119, 121, 134, 154, 181, 188, 207, 216, 250, 372, 454, 527, 546, 620, 730, 758, 1036, 1066, 1152, 1499, 1604, 1641, 1690, 3427, 3505, 3593, 3621], "permittivity_that_each_adds": [0.11, 0.17, 0.37, 0.15, 0.26, 0.01, 0.17, 0.44, 0.09, 0.29, 0.19, 0.07, 0.37, 0.1, 0.05, 0.02, 0.01, 0.01, 0.0, 0.0, 0.0, 0.01, 0.01, 0.02, 0.02, 0.03, 0.01, 0.0, 0.01, 0.01], "other_optical_frequencies_cm-1": [47, 54, 64, 90, 103, 107, 129, 136, 143, 158, 185, 194, 206, 229, 272, 448, 469, 498, 537, 617, 704, 759, 1038, 1072, 1162, 1522, 1583, 1655, 1674, 3404, 3504, 3598, 3620], "highest_polar_longitudinal_frequency_cm-1": 3635}, "ground_state": {"method": "r²SCAN+rVV10", "program": "dft", "energy_above_hull_meV_per_atom": 11, "magnetic_order": "none"}, "notes_on_the_results": {"notes": ["Of the 2.97 that the ions add to the mean permittivity, 0.44 comes from the vibration at 181 cm⁻¹ (kinetic energy 64% Cl and 26% Cd), 0.37 from that at 103 cm⁻¹ (44% O and 33% N) and 0.37 from that at 372 cm⁻¹ (81% H and 18% N). The lowest vibration that adds 0.1 or more is at 55 cm⁻¹ (44% N, 20% Cd, 13% C and 10% O), and adds 0.11. The polar vibrations' mean frequency, weighted by what each adds and taken over inverse squares, is 135 cm⁻¹.", "The lowest optical vibration's kinetic energy is 69% Cd and 27% Cl, and the highest one's 90% H.", "The structure's symmetry forbids piezoelectricity."], "on_the_method": {"known_error": "In our tests against measurements, in r²SCAN, electronic permittivities of main-group and closed-shell compounds were typically 4% too high (65 crystals), and static ones under 20 were 4% off (85, mostly measured at room temperature), but no tested crystal was molecular or hydrogen-bonded."}}, "run_times": {"this_property": ["r²SCAN+rVV10 finite-difference Γ-point phonons with their ground state (22 atoms, 36 k-points): 3.9 min on 16 vCPUs (AMD EPYC).", "r²SCAN DFPT permittivity and Born charges with their ground state (22 atoms, 36 k-points, further k-points of its own for the field's response): 31 s on 16 vCPUs (AMD EPYC).", "Together these used 71 vCPU-minutes."]}}